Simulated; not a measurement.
{"formula": "Ba2Te3", "space_group": "I4_1/amd", "property": "band gap", "method": {"name": "HSE06, without phonons or spin–orbit coupling", "program": "dft", "known_error": "In our tests HSE06 closed several narrow gaps, of up to 0.3 eV, and an optical one of 0.75 eV. A zero can also be false where the real crystal has a lower symmetry."}, "notes": ["The calculation keeps the crystal's symmetry, so it could miss a gap that needs orbitals or charges to order, or atoms to pair."], "caution": "The crystal's structure or ground state is in some doubt; see the notes after the results.", "values": {"band_gap_eV": 0.0, "band_gap_with_spin_orbit_eV": null}, "structure": {"origin_choice": 2, "cell": {"a": 6.44, "c": 17.974}, "sites": [["Ba", "8e", 0, 0.25, 0.0721], ["Te", "4a", 0, 0.75, 0.125], ["Te", "8d", 0, 0, 0.5]], "relaxed_in": "r²SCAN+rVV10", "starting_structure": "a calculated one from the Alexandria database"}, "ground_state": {"method": "r²SCAN+rVV10", "program": "dft", "energy_above_hull_meV_per_atom": 78, "band_gap_eV": 0.0, "band_gap_with_spin_orbit_eV": 0.0, "magnetic_order": "none"}, "notes_on_the_results": {"notes": ["HSE06 with spin–orbit coupling wasn't run, since so plain a metal would have no gap with it either.", "The remaining notes are on the crystal's structure and ground state.", "Another structure of this formula, one from Alexandria in space group P-1, lies 5 meV per atom below the crystal."]}, "run_times": {"this_property": ["HSE06 single point with band energies (10 atoms, 75 k-points, bands at 7 k-points): 39 s on 16 vCPUs (AMD EPYC)."]}}